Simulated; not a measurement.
{"formula": "Y2Mg3Ni2", "space_group": "C2/m", "property": "relaxed structure and formation energy", "method": {"name": "r²SCAN", "program": "dft", "known_error": "On alloys and other crystals with few anions or none in our tests, it missed measured formation enthalpies by 0.05 eV per atom and volumes by 1.5% on average. Its competing phases and elements may have used any of our builds. Put on one zero, their energies agreed within 0.13 meV per atom in nine of ten, but about one magnetic run in fifty ended in another state."}, "notes": ["A learned potential took the relaxation's first steps, and DFT finished it. No distortion of lower symmetry was looked for, except any that an order of spins or orbitals brings, so the crystal may be unstable against one.", "The hull is built from a list of measured and predicted phases of these elements, in the same method. Most of those were relaxed by a learned potential and then loosely by DFT, which in a few left the potential's cell as it was.", "In our tests the cohesive energies of 22 transition metals missed by 0.4 eV per atom on average, and a compound carries its elements' errors in proportion.", "The states at the Fermi level are averaged over about 0.1 eV.", "A label such as Mg1 counts that element's sites, in the structure's order.", "The formation energy is relative to hcp Y (ferromagnetic in r²SCAN, unlike the real metal; the moments lower that metal by about 40 meV per Y atom), hcp Mg and ferromagnetic fcc Ni."], "structure": {"cell": {"a": 10.213, "b": 3.882, "c": 7.429, "beta": 97.22}, "sites": [["Y", "4i", 0.376, 0, 0.6347], ["Mg", "2a", 0, 0, 0], ["Mg", "4i", 0.3155, 0, 0.1466], ["Ni", "4i", 0.0809, 0, 0.6372]], "relaxed_in": "r²SCAN", "before_relaxation": {"source": "a calculated one from the Alexandria database", "space_group": "C2/m", "cell": {"a": 10.242, "b": 3.915, "c": 7.416, "beta": 97.17}, "sites": [["Y", "4i", 0.3753, 0, 0.6353], ["Mg", "2a", 0, 0, 0], ["Mg", "4i", 0.3152, 0, 0.1461], ["Ni", "4i", 0.0819, 0, 0.6383]]}}, "values": {"formation_energy_eV_per_atom": -0.229, "energy_above_hull_meV_per_atom": 19, "cohesive_energy_eV_per_atom": 3.47, "band_gap_eV": 0.0, "states_at_fermi_level_per_eV_per_atom": 0.61, "unenhanced_sommerfeld_coefficient_mJ_per_K2_per_mol_of_atoms": 1.44, "density_g_per_cm3": 4.18, "volume_Å3_per_atom": 20.87, "magnetic_order": "none", "dimensions_of_bonding": 3, "is_polar": false, "nearest_neighbours_Å": {"Ni–Ni": 2.46, "Mg–Ni": 2.65, "Y–Ni": 2.85}, "neighbours": {"Y": "5 Ni (2 at 2.85, 2 at 2.88 and 1 at 3.02 Å), 6 Mg at 3.32 to 3.60 Å and 3 Y (1 at 3.42 and 2 at 3.62 Å)", "Mg1": "2 Ni at 2.92 Å, 6 Mg (4 at 3.00 and 2 at 3.27 Å) and 4 Y at 3.45 Å", "Mg2": "2 Ni at 2.65 Å (94° apart), 5 Mg (2 at 3.00, 2 at 3.09 and 1 at 3.27 Å) and 3 Y (2 at 3.32 and 1 at 3.36 Å)", "Ni": "1 Ni at 2.46 Å, 3 Mg (2 at 2.65 and 1 at 2.92 Å) and 5 Y (2 at 2.85, 2 at 2.88 and 1 at 3.02 Å)"}, "lowest_mixture_of_other_formulas": [{"formula": "YMgNi", "space_group": "Cmcm", "share_of_atoms": 0.75, "formation_energy_eV_per_atom": -0.289, "structure_is_by_analogy": true}, {"formula": "YMg5Ni", "space_group": "Cmcm", "share_of_atoms": 0.25, "formation_energy_eV_per_atom": -0.127, "structure_is_by_analogy": true}], "energy_above_that_mixture_meV_per_atom": 19}, "notes_on_the_results": {"notes": ["Another structure of this formula, one built by analogy with a form of Tb₂Mg₃Ni₂, in space group Cmmm, lies 19 meV per atom below the crystal. That structure has a formation energy of −0.248 eV per atom and 21.5 Å³ per atom, and is listed with 7 atoms in its primitive cell. On its own mesh of k-points, that structure's gap is zero in r²SCAN.", "No lower state came from starting with parallel or opposed spins."]}, "run_times": {"relaxation_and_ground_state": ["The learned potential PET-OMat, first guess at the structure, which DFT may not use (7 atoms): 9 s on 4 vCPUs (AMD EPYC).", "r²SCAN single point, 9 runs (7 atoms): from 9 s (240 k-points, light settings) to 31 s (588 k-points) on 4 vCPUs (AMD EPYC), summing to 2.5 min.", "r²SCAN single point, 4 runs (14 atoms, 120 k-points, spin-polarised, light settings): 9 to 20 s each on 16 vCPUs (AMD EPYC), summing to 61 s.", "r²SCAN relaxation (7 atoms, 288 k-points, 6 steps): 10 s on 16 vCPUs (AMD EPYC).", "r²SCAN single point with band energies (7 atoms, 320 k-points, bands at 451 k-points): 11 s on 16 vCPUs (AMD EPYC).", "Together these used 32 vCPU-minutes."]}}